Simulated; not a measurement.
{"formula": "C13H18O3", "space_group": "P2_1", "property": "Bader charges", "method": {"name": "r²SCAN+rVV10, with Bader's analysis of the density", "program": "our DFT code", "known_error": "In our tests on over 100 crystals, our DFT code's and VASP's mean charges of an element differed by 0.01 e in the median, and by about 0.3 e at most, in perchlorates, where our DFT code's match a calculation with all the electrons."}, "notes": ["Sites are numbered by element in the order of the structure's list, and are given only where an element's atoms differ by 0.05 e or more.", "A Bader charge is not an oxidation state: in a salt it's usually smaller, and in an alloy it also counts how the atoms share the space.", "Our own script averages the atoms' charges, and gives any maximum of the density on a bond between two like atoms of a non-metal or metalloid to those atoms.", "The remaining notes are on the crystal's structure and ground state.", "In a crystal of molecules, the gap in r²SCAN+rVV10 was typically 35 to 45% narrower than by G₀W₀ in our tests."], "structure": {"cell": {"a": 7.696, "b": 7.629, "c": 9.487, "beta": 97.15}, "sites": [["C", "2a", 0.0072, 0.0012, 0.3614], ["C", "2a", 0.0177, 0.3514, 0.8797], ["C", "2a", 0.0953, 0.4479, 0.7786], ["C", "2a", 0.1185, 0.3065, 0.0074], ["C", "2a", 0.1688, 0.7882, 0.1498], ["C", "2a", 0.1684, 0.886, 0.3992], ["C", "2a", 0.2495, 0.9945, 0.7793], ["C", "2a", 0.2702, 0.5, 0.8082], ["C", "2a", 0.2742, 0.8828, 0.2735], ["C", "2a", 0.2764, 0.9474, 0.5353], ["C", "2a", 0.2931, 0.3557, 0.0347], ["C", "2a", 0.3695, 0.4543, 0.9352], ["C", "2a", 0.4142, 0.4285, 0.4153], ["H", "2a", 0.0282, 0.7593, 0.6482], ["H", "2a", 0.0786, 0.4907, 0.5549], ["H", "2a", 0.0599, 0.2306, 0.0861], ["H", "2a", 0.1237, 0.7522, 0.4184], ["H", "2a", 0.1493, 0.9938, 0.8508], ["H", "2a", 0.1661, 0.6474, 0.1739], ["H", "2a", 0.2324, 0.7973, 0.0531], ["H", "2a", 0.3013, 0.1276, 0.7733], ["H", "2a", 0.302, 0.0178, 0.2439], ["H", "2a", 0.3211, 0.0832, 0.5262], ["H", "2a", 0.3286, 0.5774, 0.7301], ["H", "2a", 0.3548, 0.9043, 0.8186], ["H", "2a", 0.3113, 0.3319, 0.3888], ["H", "2a", 0.3687, 0.3179, 0.1342], ["H", "2a", 0.3999, 0.8176, 0.3023], ["H", "2a", 0.3943, 0.4956, 0.5139], ["H", "2a", 0.4092, 0.5266, 0.3306], ["H", "2a", 0.5052, 0.4954, 0.9562], ["O", "2a", 0.0697, 0.177, 0.3548], ["O", "2a", 0.1666, 0.9392, 0.6441], ["O", "2a", 0.4227, 0.8373, 0.5695]], "relaxed_in": "r²SCAN+rVV10", "starting_structure": "a measured one from the Crystallography Open Database"}, "values": {"mean_charges_e": {"C": 0.17, "H": 0.07, "O": -1.15}, "charges_of_unlike_sites_e": {"C1": 0.53, "C2": -0.03, "C3": -0.04, "C4": -0.06, "C5": 0.02, "C6": 0.05, "C7": 0.46, "C8": -0.07, "C9": 0.02, "C10": 1.02, "C11": -0.05, "C12": -0.05, "C13": 0.44, "H1": 0.62, "H2": 0.02, "H3": 0.07, "H4": 0.02, "H5": 0.05, "H6": 0.02, "H7": 0.02, "H8": 0.04, "H9": 0.01, "H10": 0.05, "H11": 0.05, "H12": 0.03, "H13": 0.09, "H14": 0.04, "H15": 0.01, "H16": 0.03, "H17": 0.01, "H18": 0.04}, "mean_basin_volumes_Å3": {"C": 9.1, "H": 6.3, "O": 14.0}}, "ground_state": {"method": "r²SCAN+rVV10", "program": "our DFT code", "energy_above_hull_meV_per_atom": 161, "magnetic_order": "none"}, "notes_on_the_results": {"notes": ["The remaining notes are on the crystal's structure and ground state.", "Its volume ends 9% smaller than in the measured structure from which it began. The calculation leaves out thermal and zero-point expansion."]}, "run_times": {"this_property": ["Our DFT code, r²SCAN+rVV10 single point with Bader charges (68 atoms, 72 k-points): 23 s on 16 vCPUs (AMD EPYC)."]}}